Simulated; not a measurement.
{"formula": "MnSnI4", "space_group": "C2/m", "property": "orbital make-up of the electronic states", "method": {"name": "r²SCAN+U+rVV10 (U = 1.7 eV on Mn), with Löwdin's projections of the states", "program": "our DFT code", "known_error": "In our tests on eleven compounds of Cr to Ni, VASP's U, which acts on other orbitals than our DFT code's, gave the d states 1 to 9 points more of the valence edge, in one made the lowest empty state another band's, and moved the d states' centre up by up to 0.4 eV and the anion's p down by up to 0.6 in the five where those were compared, while another choice of orbitals often changes a share by 10 to 60% of itself."}, "notes": ["Our DFT code projects the states on free atoms' orbitals, made orthogonal by Löwdin's method, and our own script averages over energy, so counts and shares are approximate.", "A shell's centre is the mean energy of the middle 80% of its filled states, over all its element's atoms, and its marks are the means around their 10% and 90% points. Its count includes its share of the bonds, so a formally empty shell has one too.", "Energies are from the valence-band top, and states are counted down to −12 eV, or −17 for Sn 5s, Sn 5p and I 5p. A shell may have gaps between its marks, so its centre is a mean and needn't be a level. Weight in a distant band can pull a mark far out, and the centre too.", "The U lowers the filled states of the shell that it acts on and raises the empty ones, so these figures depend on its size.", "The shares of the highest filled and the lowest empty state are means over any states that are degenerate with them. Those within 0.3 eV can differ, since a flatter band nearby can outweigh that state.", "The rest of the states lies in shells that aren't named, such as most elements' outer s, or in no orbital, as between the atoms. Most metals' empty p shells aren't projected on, so their neighbours' counts and shares take in part of that weight.", "These states are calculated without spin–orbit coupling, which would split I 5p and Sn 5p.", "The remaining notes are on the crystal's structure and ground state.", "In our tests on five chlorides and bromides, the gap in r²SCAN with a U was up to 1.5 eV too narrow.", "With spin–orbit coupling a gap in r²SCAN+U+rVV10 is usually too narrow, so it needn't be nearer the real one than the gap without.", "r²SCAN+U+rVV10 can choose the wrong magnetic order, or give one to a crystal that really has none."], "structure": {"cell": {"a": 15.634, "b": 4.283, "c": 7.627, "beta": 117.96}, "sites": [["Mn", "2a", 0, 0, 0], ["Sn", "2d", 0, 0.5, 0.5], ["I", "4i", 0.1283, 0, 0.8179], ["I", "4i", 0.3772, 0, 0.7316]], "relaxed_in": "r²SCAN+U+rVV10 (U = 1.7 eV on Mn)", "starting_structure": "a calculated one, made by putting other elements into a structure from the Materials Project or the Crystallography Open Database and relaxing it with the learned potential PET-OMat"}, "values": {"filled_shells": {"Mn 3d": {"electrons_per_atom": 5.2, "centre_eV": -4.63, "lower_mark_eV": -5.0, "upper_mark_eV": -2.7}, "Sn 5s": {"electrons_per_atom": 2.0, "centre_eV": -5.65, "lower_mark_eV": -8.1, "upper_mark_eV": -0.5}, "Sn 5p": {"electrons_per_atom": 1.7, "centre_eV": null, "lower_mark_eV": null, "upper_mark_eV": -2.2}, "I 5p": {"electrons_per_atom": 5.4, "centre_eV": -2.55, "lower_mark_eV": -4.3, "upper_mark_eV": -1.1}}, "shares_within_0.3_eV_of_the_valence_band_top_percent": {"I 5p": 73, "Sn 5s": 24, "Sn 5p": 1, "Mn 3d": 1, "the rest": 1}, "shares_within_0.3_eV_of_the_conduction_band_bottom_percent": {"Sn 5p": 41, "Mn 3d": 30, "I 5p": 13, "the rest": 17}, "shares_of_the_highest_filled_state_percent": {"I 5p": 74, "Sn 5s": 25, "the rest": 2}, "shares_of_the_lowest_empty_state_percent": {"Sn 5p": 74, "I 5p": 11, "the rest": 15}}, "ground_state": {"method": "r²SCAN+U+rVV10", "program": "our DFT code", "energy_above_hull_meV_per_atom": 16, "magnetic_order": "antiferromagnetic"}, "notes_on_the_results": {"notes": ["Part of Sn 5p lies far down, among the s bands, which pull its lower mark down to −12.3 eV, and can pull its centre too, which comes out at −4.19 eV, so neither is given as a value."]}, "run_times": {"this_property": ["Our DFT code, r²SCAN+U+rVV10 single point with density of states (12 atoms, 6×6×6 k-mesh, 14×14×14 k-mesh for the density of states, spin-polarised): 6.9 min on 16 vCPUs (Intel Xeon)."]}}